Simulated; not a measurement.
{"property": "local vibrational modes of a defect", "host": "germanium", "formula": "Ge", "defect": "C on a site of Ge paired with Sn on a site of Ge", "symbol": "C_Ge–Sn_Ge", "charge": "0", "space_group_of_the_host": "Fd-3m", "series": ["Local modes of C on a site of Ge paired with another defect, in germanium", "Local modes of C_Ge–Sn_Ge in germanium, by charge", "Local modes of C_Ge–Sn_Ge(0) across hosts"], "method": "Every value is calculated by DFT, and not measured, in the plane-wave PAW program VASP 6.6.1, and is in the meta-GGA r²SCAN unless it's under another method's name. The cell has 64 sites, on the measured lattice (at 298 K, doi:10.1107/S0021889875010965), with a shifted 2×2×2 k-mesh, a cutoff of 500 eV and the PAW files C_GW_new, Ge_d and Sn_d. Each run began with a rough one in PBEsol. The form and spin that it starts from were the lowest at this charge in HSE06, in a search of many sites, shapes and spins in our DFT code, on an earlier build, in which this charge is stable for some Fermi levels. That leaves out states whose carrier spreads into the host's bands. Such a search misses a lower form in about 4% of cases. r²SCAN relaxed that start, and moved the light atom (C#1) by ±0.02 Å along three axes. The other force constants began as the perfect supercell's in r²SCAN, with guessed springs for new bonds. Those that a local mode needs were then calculated, by further moves along it, until at least 95% of it lay along calculated moves. That analysis is by our own code. To compare methods, r²SCAN, the screened hybrid HSE06 and the GGAs PBEsol and RPBE were each set to relax the defect in a cell of 64 sites with one k-point, and to move it there along the highest of those modes, up to three (only the highest of a degenerate set), allowing for a small change in their shape. All keep that one lattice. Each method's own would change its values. There is no dispersion term, spin–orbit coupling, temperature or zero-point expansion of the lattice.", "lab_check": "For modes of heavier atoms, r²SCAN passed a check against 45 measured lines in semiconductors, with none in an oxide. It found no mode for one. Its harmonic values of the rest were 2.0% off on average and 9% at worst, and its changes between defects in one host were 8% off, with the right sign in 269 of the 270 that were over 3%. HSE06 was about 2% off, and PBEsol and RPBE 3 to 4% too low. Over both H and heavier atoms, 45 isotope shifts were 4.6% off. Most of the measured lines were read in abstracts, reviews and tables, and no mode in a gap of the host's bands was among them.", "known_error": "No larger cell was tried in this host. In silicon, a cell of this size with this k-mesh mostly gave wavenumbers up to 3% lower than one of 216 sites, and another structure for H beside Pt or Ag. Harder PAW files at 950 eV changed 115 defects' modes by 0.5% on average and 7% at most. Moving every atom changed three defects' by at most 0.2%. A mode near a band's edge can count as local in one cell and not in another, and one can be missed if it's weakly localised, above all in a gap, or if it lies mostly on a displaced neighbour. Under 1,000 cm⁻¹ HSE06's values, which come from its forces, are now and then rough. ", "definitions": "A local mode here lies outside the perfect crystal's phonon bands (over 1% above their top, or in a gap and 2.5% clear of them), and has at least 30% of its kinetic energy on the light atoms and their neighbours. The defect's other atoms may have modes of their own, which are given apart, and only where they were calculated and lie over 2% above the bands. The point group is that of the atoms within about 3 Å of the defect, to 0.05 Å. Modes that it makes degenerate are given as one, at their mean, since the cell's shape and its k-points can split them, and can lower the point group too. Wavenumbers are harmonic unless they're called anharmonic, and are for each element's commonest isotope. Whether a mode shows in infrared absorption or Raman scattering isn't calculated. A light atom's force constants and own wavenumbers are with every other atom held, along its three principal axes, and aren't lines of a spectrum. Its quartiles are those of the wavenumbers among which its kinetic energy along that axis is shared once all atoms move. Inside the host's bands these are rough, since they rest mostly on the perfect crystal's force constants, and are no sharp lines. A small v is a vacancy.", "structure_in_r²SCAN": {"shape": "One Sn lies 0.30 Å from a 4-fold site of Ge, with 1 C at 2.28 Å and 3 Ge at 2.63 Å. One C lies on a 4-fold site of Ge, with 3 Ge at 2.09 Å and 1 Sn at 2.28 Å. Those two atoms are 2.28 Å apart.", "point_group": "C3v", "atoms_Å": {"C#1": "0.000 0.000 0.000", "Ge#2": "1.268 -1.173 1.173", "Ge#3": "-1.173 -1.173 -1.269", "Ge#4": "-1.173 1.268 1.173", "Sn#5": "1.314 1.314 -1.314"}, "largest_force_left_eV/Å": 0.006}, "electrons_in_r²SCAN": {"net_spin_μB": 0, "least_gap_within_one_spin_at_the_k_point_eV": 0.78, "energies_of_other_net_spins_above_it_unrelaxed_with_64_sites_and_one_k_point_eV": {"2 μB": 0.7}}, "top_of_the_host's_phonon_bands_in_r²SCAN": "297 cm⁻¹, from the force constants of a perfect cell of 216 sites.", "local_modes": [{"r²SCAN_wavenumber_cm⁻¹": 525, "degeneracy": 2, "split_in_this_cell_into_cm⁻¹": [526, 525], "lies": "77% above the host's phonon bands", "shares_of_its_kinetic_energy": {"C#1": 0.94, "Ge#3": 0.02}, "isotopes_in_r²SCAN": [{"change": "¹³C in place of ¹²C at C#1", "wavenumber_cm⁻¹": 506, "shift_cm⁻¹": -19.4}], "by_method_with_64_sites_and_one_k_point_cm⁻¹": {"r²SCAN": 541, "HSE06": 558, "PBEsol": 536, "RPBE": 544}, "methods'_range_as_%_of_their_mean": 3.9}, {"r²SCAN_wavenumber_cm⁻¹": 518, "degeneracy": 1, "lies": "75% above the host's phonon bands", "shares_of_its_kinetic_energy": {"C#1": 0.95, "Sn#5": 0.02}, "moves_for_a_longest_of_1": {"C#1": "-0.56 -0.58 0.60"}, "changes_of_bonds_with_those_moves": {"C#1–Ge#3": -0.3, "C#1–Ge#4": -0.32, "C#1–Ge#2": -0.35, "C#1–Sn#5": 1.05}, "direction_of_C#1's_move": "2° from a ⟨111⟩ direction", "isotopes_in_r²SCAN": [{"change": "¹³C in place of ¹²C at C#1", "wavenumber_cm⁻¹": 499, "shift_cm⁻¹": -19.4}], "by_method_with_64_sites_and_one_k_point_cm⁻¹": {"r²SCAN": 496, "HSE06": 510, "PBEsol": 482, "RPBE": 491}, "methods'_range_as_%_of_their_mean": 5.7}], "light_atoms_in_r²SCAN": [{"atom": "C#1", "neighbours_Å": {"Ge#3": 2.088, "Ge#4": 2.088, "Ge#2": 2.088, "Sn#5": 2.276}, "principal_axes": [{"axis": "0.75 -0.66 0.03", "force_constant_eV/Å²": 11.5, "own_wavenumber_cm⁻¹": 511, "quartiles_cm⁻¹": [530, 530, 530]}, {"axis": "0.40 0.48 0.78", "force_constant_eV/Å²": 11.5, "own_wavenumber_cm⁻¹": 510, "quartiles_cm⁻¹": [520, 520, 520]}, {"axis": "0.53 0.57 -0.63", "force_constant_eV/Å²": 11.3, "own_wavenumber_cm⁻¹": 507, "quartiles_cm⁻¹": [520, 520, 520]}]}], "bonds_by_method_with_64_sites_and_one_k_point_Å": {"mean from C#1 to Ge#3, Ge#4 and Ge#2": {"r²SCAN": 2.083, "HSE06": 2.076, "PBEsol": 2.07, "RPBE": 2.075}}, "host_crystal": {"primitive_cell_Å": ["0.0000 2.8289 -2.8289", "-2.8285 -2.8288 0.0000", "0.0000 2.8289 2.8289"], "supercell_matrices": {"64 sites": [[2, 4, 2], [2, 0, 2], [2, 0, -2]]}}, "run_times": ["r²SCAN relaxation, force constants and local modes, in VASP, in the small cell, on a 2×2×2 k-mesh (64 atoms): 3,824 s on 32 vCPUs (AMD EPYC).", "r²SCAN relaxation and displacements, in VASP, in the small cell (64 atoms): 1,249 s on 16 vCPUs (Intel Xeon).", "HSE06 relaxation and displacements, in VASP, in the small cell (64 atoms): 2,691 s on 32 vCPUs (AMD EPYC).", "PBEsol relaxation and displacements, in VASP, in the small cell (64 atoms): 745 s on 16 vCPUs (Intel Xeon).", "RPBE relaxation and displacements, in VASP, in the small cell (64 atoms): 822 s on 16 vCPUs (AMD EPYC).", "r²SCAN single point at another spin, in VASP, in the small cell (64 atoms): 225 s on 32 vCPUs (Intel Xeon)."]}